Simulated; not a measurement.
{"formula": "NiSnSbO6", "space_group": "C2/c", "property": "effective masses", "method": {"name": "r²SCAN+U without spin–orbit coupling or phonons, as the bare bands' conductivity masses, averaged over each edge's carriers at 300 K", "program": "The DFT code and BoltzTraP2 26.3.1"}, "notes": ["A carrier's mass is the harmonic mean over directions.", "The distance to the next band is the least at one k-point, among the states within 0.1 eV of the edge.", "The moments are held in their order, which a real crystal may have lost at 300 K. Another order, even of nearly the same energy, can halve or double a heavy mass.", "These masses can depend strongly on the U, and with the same U two codes differed by a quarter in one of our tests. Real carriers in such a crystal may hop as small polarons, which are left out.", "The remaining notes are on the crystal's structure and ground state.", "In our tests on oxides, the gap in r²SCAN with a U missed measured ones by 0.5 eV on average, and was about as often too wide as too narrow.", "r²SCAN+U can choose the wrong magnetic order, or give one to a crystal that really has none."], "caution": "Some of these results are doubtful; see the notes after them.", "values": {"electron_mass_mₑ": 7.6, "electron_masses_by_direction_mₑ": {"at 5° from [101]": 4.6, "at 21° from [10−1]": 8.4, "along b": 16}, "electron_density_of_states_mass_mₑ": 7.0, "effective_density_of_conduction_states_at_300_K_per_cm3": 4.7e+20, "distance_to_the_next_conduction_band_of_its_spin_eV": 0.0, "hole_mass_mₑ": 3.5, "hole_masses_by_direction_mₑ": {"at 13° from the normal to the ab plane": 1.7, "at 13° from a": 5.0, "along b": 15}, "hole_density_of_states_mass_mₑ": 6.5, "effective_density_of_valence_states_at_300_K_per_cm3": 4.1e+20, "distance_to_the_next_valence_band_of_its_spin_eV": 0.0}, "structure": {"cell": {"a": 5.377, "b": 9.015, "c": 8.562, "beta": 94.18}, "sites": [["Ni", "4a", 0, 0, 0], ["Sn", "4e", 0, 0.3281, 0.25], ["Sb", "4e", 0, 0.6733, 0.25], ["O", "8f", 0.1322, 0.4945, 0.6176], ["O", "8f", 0.1582, 0.1702, 0.63], ["O", "8f", 0.1736, 0.1641, 0.1313]], "relaxed_in": "r²SCAN+U (U = 2.4 eV on Ni)", "starting_structure": "a calculated one from the Alexandria database"}, "ground_state": {"method": "r²SCAN+U", "program": "dft", "energy_above_hull_meV_per_atom": 207, "magnetic_order": "antiferromagnetic", "kind_of_order_is_decided_in_this_method": false}, "notes_on_the_results": {"notes": ["The gap of these bands, 0.61 eV, is well under HSE06's, 1.54, but HSE06 can overstate the gaps of such compounds, so either may be the nearer.", "The magnetic cell is twice as large as the crystal's primitive cell. That folds the bands, so the next band can be the same one, brought from another wavevector.", "The remaining notes are on the crystal's structure and ground state.", "The crystal's relaxation began in space group P-31c with 18 atoms in the primitive cell, and didn't keep that symmetry.", "Against the structure on which the magnetic orders were first compared, the lowest one's relaxation strains the crystal by up to 4.7% and shifts atoms by up to 0.16 Å."], "on_the_method": {"known_error": "We have no test on magnets or on bands as narrow as its electrons' and holes', whose masses depend strongly on the functional and the U, and whose real carriers often hop as small polarons."}}, "run_times": {"this_property": ["r²SCAN+U single point with band energies, 8 runs (36 atoms, 300 k-points, spin-polarised): from 58 s (bands at 1 k-point) to 4.1 min (bands at 160 k-points) on 16 vCPUs, summing to 20 min.", "BoltzTraP2, band interpolation and Boltzmann transport (36 atoms, 20 bands, 465 irreducible k-points): 8 s on 4 vCPUs (AMD EPYC).", "Together these used 5.4 vCPU-hours."]}}